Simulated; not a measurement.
{"formula": "Li4Al3Ge3O12Cl", "space_group": "P-43n", "property": "Pockels effect", "method": {"name": "r²SCAN perturbation theory for χ⁽²⁾, the Raman tensors, the Born charges and the vibrations at Γ, in a clamped cell at 0 K and at low optical frequency", "program": "The DFT code, with our own scripts for combining those by Veithen, Gonze and Ghosez's formula", "known_error": "In our tests on ten bulk crystals with gaps over 1.5 eV in r²SCAN, a main entry was typically 16% from the measured one and 0.6 to 1.3 times it, but three or four times off against films of AlN and GaN, and other entries were rougher."}, "notes": ["r is in Voigt's notation, with x, y and z along a, b and c. Symmetry gives the entries that aren't listed, and all change sign in the inverted crystal.", "Each largest value is over all polarisations of the light and directions of the field. The field's sense, which isn't given, is the one that makes r positive, and its parts' signs follow that.", "A field E changes the refractive index n by −n³rE/2.", "A direction in square brackets is a lattice vector's.", "The remaining notes are on the crystal's structure and ground state.", "The gap in r²SCAN is typically 20 to 30% too narrow, by our tests."], "values": {"largest_r_pm_per_V": 0.57, "largest_n3r_pm_per_V": 2.27, "largest_n3r_over_the_permittivity_along_the_field_pm_per_V": 0.42, "of_the_largest_r": {"light_polarised": "along [111]", "field": "along [111]", "electrons_part_pm_per_V": 0.39, "ions_part_pm_per_V": 0.18, "clamped_permittivity_along_the_field": 5.39, "vibrations_that_give_most": [{"frequency_cm-1": 277, "part_pm_per_V": 0.39, "kinetic_energy": "78% on O and 13% on Ge"}, {"frequency_cm-1": 815, "part_pm_per_V": -0.22, "kinetic_energy": "80% on O and 14% on Al"}, {"frequency_cm-1": 265, "part_pm_per_V": 0.19, "kinetic_energy": "65% on O, 19% on Li and 14% on Ge"}]}, "r_pm_per_V": {"r41": -0.5}, "electrons_parts_pm_per_V": {"r41": -0.34}, "ions_parts_pm_per_V": {"r41": -0.16}, "refractive_index": 1.583}, "structure": {"cell": {"a": 8.591}, "sites": [["Li", "8e", 0.1717, 0.1717, 0.1717], ["Al", "6c", 0.25, 0.5, 0], ["Ge", "6d", 0.25, 0, 0.5], ["O", "24i", 0.1002, 0.3634, 0.6371], ["Cl", "2a", 0, 0, 0]], "relaxed_in": "r²SCAN", "starting_structure": "a calculated one from the Materials Project"}, "ground_state": {"method": "r²SCAN", "program": "dft", "energy_above_hull_meV_per_atom": 12, "magnetic_order": "none"}, "notes_on_the_results": {"notes": ["The electrons' response keeps r²SCAN's own gap, which is about 5.0 eV on its k-mesh, though a mesh can miss the band edges. The cell is clamped, as above its acoustic resonances, so the part that a piezoelectric strain adds is left out.", "The product n³r is largest for about the same light and field as r.", "The ratio of n³r to the clamped permittivity along the field is largest for about the same light and field as r."]}, "run_times": {"this_property": ["r²SCAN DFPT Raman tensors and χ⁽²⁾ with their ground state (46 atoms, 2×2×2 k-mesh, 3×3×3 k-mesh for the density and further k-points of its own for the field's response): 2.1 min on 16 vCPUs (Intel Xeon).", "r²SCAN DFPT Γ-point phonons, permittivity and Born charges with their ground state (46 atoms, 3×3×3 k-mesh, further k-points of its own for the field's response): 88 s on 16 vCPUs (AMD EPYC).", "Together these used 57 vCPU-minutes."]}}